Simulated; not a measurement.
{"formula": "Hf2Zn3Ga3", "space_group": "Pmmm", "property": "orbital make-up of the electronic states", "method": {"name": "r²SCAN, with Löwdin's projections of the states", "program": "our DFT code", "known_error": "In our tests on 61 crystals, our DFT code and VASP agreed within 0.05 eV on a centre and 1 point on a share nine times in ten, but another choice of orbitals often changes a share by 10 to 60% of itself, and typically moves a centre by 0.1 eV, or by 0.3 for an early metal's d and 0.7 for a metal's p."}, "notes": ["Our DFT code projects the states on free atoms' orbitals, made orthogonal by Löwdin's method, and our own script averages over energy, so counts and shares are approximate.", "A shell's centre is the mean energy of the middle 80% of its filled states, over all its element's atoms, and its marks are the means around their 10% and 90% points. Its count includes its share of the bonds, so a formally empty shell has one too.", "In our tests against measurement (in arXiv:1505.05245 and arXiv:2007.11150), r²SCAN put the d states of Zn and Cd 1.6 to 3.2 eV too high.", "Energies are from the Fermi level, and states are counted down to −17 eV. A shell may have gaps between its marks, so its centre is a mean and needn't be a level. Weight in a distant band can pull a mark far out, and the centre too.", "Densities of states are of both spins, and are converged to about 5%, except beside narrow peaks and in dips. Those at the Fermi level are averaged over about 0.1 eV, so beside a steep edge they take in its tail.", "The rest of the states lies in shells that aren't named, such as most elements' outer s, or in no orbital, as between the atoms. Most metals' empty p shells aren't projected on, so their neighbours' counts and shares take in part of that weight.", "These states are calculated without spin–orbit coupling, which would split Hf 5d."], "structure": {"cell": {"a": 3.999, "b": 4.046, "c": 7.937}, "sites": [["Hf", "2q", 0, 0, 0.2535], ["Zn", "1e", 0, 0.5, 0], ["Zn", "2t", 0.5, 0.5, 0.2413], ["Ga", "1b", 0.5, 0, 0], ["Ga", "1d", 0.5, 0, 0.5], ["Ga", "1g", 0, 0.5, 0.5]], "relaxed_in": "r²SCAN", "starting_structure": "a calculated one from the Open Quantum Materials Database"}, "values": {"filled_shells": {"Hf 5d": {"electrons_per_atom": 3.7, "centre_eV": -2.51, "lower_mark_eV": -6.8, "upper_mark_eV": -0.6}, "Zn 3d": {"electrons_per_atom": 9.9, "centre_eV": -7.66, "lower_mark_eV": -8.0, "upper_mark_eV": -7.2}, "Ga 4s": {"electrons_per_atom": 1.2, "centre_eV": -7.01, "lower_mark_eV": -9.9, "upper_mark_eV": -3.3}, "Ga 4p": {"electrons_per_atom": 2.5, "centre_eV": -3.75, "lower_mark_eV": -8.2, "upper_mark_eV": -1.2}}, "states_at_the_fermi_level_per_eV_per_atom": 0.24, "mean_states_per_eV_per_atom_in_ranges_from_the_fermi_level": {"−1.5 to 0 eV": 0.36, "−0.3 to 0 eV": 0.25, "0 to 0.3 eV": 0.23, "0 to 1.5 eV": 0.27}, "shares_at_the_fermi_level_percent": {"Hf 5d": 60, "Ga 4p": 22, "Ga 4s": 2, "Zn 3d": 2, "the rest": 14}, "states_at_the_fermi_level_per_eV_per_atom_of_its_element": {"Hf 5d": 0.57, "Zn 3d": 0.011, "Ga 4s": 0.012, "Ga 4p": 0.14}}, "ground_state": {"method": "r²SCAN", "program": "our DFT code", "energy_above_hull_meV_per_atom": 0, "magnetic_order": "none"}, "notes_on_the_results": {"notes": ["Within 1.5 eV of the Fermi level the density of states, per eV and atom and averaged over about 0.1 eV, is highest (0.61) at the lower end of that range. Within 1.5 eV of the Fermi level it is lowest (0.21) at +0.80 eV."]}, "run_times": {"this_property": ["Our DFT code, r²SCAN single point with density of states (8 atoms, 405 k-points, 2,448-point k-mesh for the density of states): 21 s on 16 vCPUs (AMD EPYC)."]}}